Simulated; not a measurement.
{"formula": "HfNiAu", "space_group": "Cmcm", "property": "Bader charges", "method": {"name": "r²SCAN, with Bader's analysis of the density", "program": "our DFT code", "known_error": "In our tests on over 100 crystals, our DFT code's and VASP's mean charges of an element differed by 0.01 e in the median, and by about 0.3 e at most, in perchlorates, where our DFT code's match a calculation with all the electrons."}, "notes": ["A Bader charge is not an oxidation state: in a salt it's usually smaller, and in an alloy it also counts how the atoms share the space.", "Our own script averages the atoms' charges, and gives any maximum of the density on a bond between two like atoms of a non-metal or metalloid to those atoms.", "Electrons between the atoms, as in an electride, count as an atom's unless the density has a maximum there.", "The values leave out spin–orbit coupling."], "structure": {"cell": {"a": 4.83, "b": 8.378, "c": 4.827}, "sites": [["Hf", "4c", 0, 0.2411, 0.25], ["Ni", "4c", 0, 0.9111, 0.25], ["Au", "4c", 0, 0.5829, 0.25]], "relaxed_in": "r²SCAN", "starting_structure": "a calculated one from the Alexandria database"}, "values": {"mean_charges_e": {"Hf": 1.74, "Ni": -0.62, "Au": -1.13}, "mean_basin_volumes_Å3": {"Hf": 12.9, "Ni": 15.2, "Au": 20.8}}, "ground_state": {"method": "r²SCAN", "program": "our DFT code", "energy_above_hull_meV_per_atom": 70, "magnetic_order": "none"}, "run_times": {"this_property": ["Our DFT code, r²SCAN single point with Bader charges (6 atoms, 900 k-points): 48 s on 4 vCPUs (Intel Xeon)."]}}